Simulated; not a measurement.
{"formula": "CdPtGeO5", "space_group": "C2/c", "property": "point defect", "of": {"defect": "Pt on Cd's site"}, "method": {"name": "HSE06 supercell at one k-point, with the atoms held where r²SCAN left them after a search in PBEsol, and corrected for its size", "program": "VASP 6.6.1, with our DFT code for the band gap and the permittivities, and pydefect 0.10.1 for the correction"}, "notes": ["Charges from +4 to −4 were calculated, in a supercell of 80 atoms whose images lie 10.1 Å apart. There, at one mean-value k-point, away from Γ, VASP relaxed 38 defect structures with PBEsol, and then, with r²SCAN, the best at each charge that the defect held. A relaxation stops, often at its first step in the second functional, once it is predicted to gain under 4 meV more in the first or 8 meV in the second, and that gain is counted. One that runs out of steps may have up to 50 meV left. The size correction (after Kumagai and Oba) uses a static permittivity of 9.5 to 16.1 by axis.", "Each charge's spin was chosen at a k-point that splits degenerate levels, and in PBEsol unless another came close there, so a higher one may be the true one. Only the nearest neighbours are listed, so longer bonds may be left out.", "The remaining notes are on the crystal's structure and ground state.", "The gap of an oxide of Zn, Cd, In or tetravalent Sn in r²SCAN is often half the real one."], "caution": "Some of these results are doubtful; see the notes after them.", "values": {"host_band_gap_eV": 2.36, "stable_charges": null, "transition_levels": [{"charges": "0/-1", "above_valence_band_eV": 1.82, "below_conduction_band_eV": 0.54}, {"charges": "-1/-3", "above_valence_band_eV": null, "below_conduction_band_eV": null}]}, "structure": {"cell": {"a": 6.69, "b": 8.858, "c": 7.206, "beta": 114.86}, "sites": [["Cd", "4e", 0, 0.3355, 0.25], ["Pt", "4a", 0, 0, 0], ["Ge", "4e", 0, 0.6848, 0.25], ["O", "4e", 0, 0.0933, 0.25], ["O", "8f", 0.1149, 0.2054, 0.6159], ["O", "8f", 0.1835, 0.4458, 0.9252]], "relaxed_in": "r²SCAN", "starting_structure": "a calculated one from the Alexandria database"}, "ground_state": {"method": "r²SCAN", "program": "our DFT code", "energy_above_hull_meV_per_atom": 38, "magnetic_order": "none"}, "notes_on_the_results": {"notes": ["VASP then ran HSE06 on six of the defect's structures and on the perfect cell, with the atoms held. Those are the states that were stable in r²SCAN or might become so, with any other spin that lay lowest in PBEsol but that neither of the two could hold, and the hybrid hasn't tested any other charge. The valence-band top is the perfect cell's highest level, moved by r²SCAN's step from its k-point to the true top, and the gap of 2.4 eV is HSE06's by our DFT code. These values leave out spin–orbit coupling, which widens the ground state's gap by 0.07 eV.", "The study in r²SCAN has these doubts. At a charge of −3, but for the move of the conduction-band bottom to HSE06's, electrons are bound hardly more deeply than in the perfect crystal, if at all, and may lie on the host. So that charge isn't counted. Whether a charge more negative than −1 is stable isn't known, since that turns on an energy that this method can't give. The hybrid ran only on its structures, so a level beside a charge of −3 isn't settled here either.", "A carrier is widely spread in the hybrid. In so small a cell its exchange with itself and the size correction then make its level too deep, so that isn't settled.", "A charge of +1 isn't counted, since its last carriers are probably the band's own, which only so small a cell holds near the defect.", "As the Fermi level rises through the gap, the defect's charge seems to go from +1 to 0, then −1, then −3. (+1/0) isn't settled, and came out 0.13 eV above the valence-band top and 2.24 eV below the conduction-band bottom. (0/−1) lies 1.82 eV above the valence-band top and 0.54 eV below the conduction-band bottom. (−1/−3) isn't settled, and came out 1.99 eV above the valence-band top and 0.38 eV below the conduction-band bottom. It takes more than one electron at once (negative U), and there the charge −2 lies 0.16 eV higher.", "Counting from the valence-band top, the study from r²SCAN's energies, in the same gap, has (0/−1) at 1.83 eV; (−1/−3) at 1.95 eV. Not all of that study's levels are settled.", "At a charge of +1, with one unpaired electron, it has 4 O at 1.95 to 2.13 Å, where Cd had 5 O at 2.15 to 2.37 Å (of which 1 O is now 3.41 Å away), and lies 0.3 Å off the site, and 2 O atoms have moved 0.8 Å off their sites. At a charge of 0, it has 4 O at 1.95 to 2.14 Å, where Cd had 5 O at 2.15 to 2.37 Å (of which 1 O is now 3.42 Å away), and lies 0.3 Å off the site, and 2 O atoms have moved 0.8 Å off their sites. At a charge of −1, with one unpaired electron and 68% of the atoms' spin on one Pt, it has 4 O at 1.96 to 2.13 Å, where Cd had 5 O at 2.15 to 2.37 Å (of which 1 O is now 3.51 Å away), and lies 0.3 Å off the site, and 2 O atoms have moved 0.8 to 0.9 Å off their sites. At a charge of −3, with one unpaired electron and 82% of the atoms' spin on one O and two Pt, it has 4 O at 2.00 to 2.07 Å, where Cd had 5 O at 2.15 to 2.37 Å (of which 1 O is now 3.52 Å away), and 6 O atoms have moved 0.7 to 1.0 Å off their sites.", "At a charge of +1 a carrier has a wide orbital, which in so small a cell gains up to 0.14 eV too much by exchange with itself, so it may be bound that much less.", "At a charge of −4 at least one starting structure didn't settle, or rearranged the whole cell, and is left out. Where Pt has a partly filled d or f shell, its levels are less sure, since its structures and spins come from semilocal functionals, and a hybrid too can misplace such a shell."], "on_the_method": {"known_error": "This sort of defect wasn't checked systematically, but donors' levels deeper than 0.1 eV were 0.3 eV from measured ones on average, and anion vacancies' 0.5 eV."}}, "run_times": {"this_property": ["Our DFT code, r²SCAN single point (16 atoms, 48 k-points): 11 s on 4 vCPUs (Intel Xeon).", "Our DFT code, HSE06 single point with band energies (16 atoms, 84 k-points, bands at 4 k-points): 83 s on 16 vCPUs (AMD EPYC).", "Our DFT code, r²SCAN single point with band energies (16 atoms, 120 k-points, bands at 4 k-points): 18 s on 4 vCPUs (Intel Xeon).", "Our DFT code, r²SCAN DFPT Γ-point phonons, permittivity and Born charges with their ground state (16 atoms, 144 k-points, further k-points of its own for the field's response): 2.0 min on 16 vCPUs (AMD EPYC).", "pydefect, finite-size charge corrections, 48 runs: 2 to 4 s each on 4 vCPUs, summing to 1.9 min.", "Its runs, timed or not, include those on the perfect crystal, and the semilocal search for the defect's structures."]}}